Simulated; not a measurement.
{"material": "amorphous SiO₂/largely crystalline HfO₂ with an oxide layer of 50% Mg and 50% Nb", "family": "dipole layers between amorphous silica and largely crystalline hafnia", "design": {"dopant": "Nb", "codopant": "Mg", "share": 50}, "added_cations_1e14_per_cm2": {"Mg": 3.63, "Nb": 3.63}, "method": "Learned potentials made this structure. NEP89 quenched the two films, and PET-MAD relaxed them, and then, with every mass set to 25 u, melted the middle of the stack at 5000 K, held it at 3200 K for 4.5 ps, cooled it to 1400 K in 9 ps and then to 100 K, and relaxed it. r²SCAN at 500 eV (PAW, Γ point, dipole correction) then relaxed it for up to 12 steps, towards 0.12 eV/Å. Atoms tagged 0 stayed where the potentials put them, and those tagged 2 moved as one body. The undoped stacks' and crystalline oxides' values were calculated beforehand in the DFT code, with the same PAW files. A threshold shift is the vacuum step of a blank, which is the same stack with a layer of HfO₂, less this stack's.", "check_against_measurements": "This method missed its check: for six elements, differences between mean shifts were 0.32 V off, where 0.25 was allowed and predicting no change gives 0.44. That supports a large change's direction, and not its size. The other quantities are unchecked. No measured shift was compared for Nb.", "limits": "There is no silicon channel, gate metal or fixed charge, and the layer was put at the interface by hand. The potentials have no explicit long-range electrostatics. PET-MAD's energies favour large dipoles more than r²SCAN's do, so it probably exaggerates differences between layers. The slab's free faces can set its gap. The melt's height is fixed by an assumed volume for each oxide, which the added thickness mostly repeats.", "note": "This is one small glass. Its step scatters from glass to glass by 0.6 to 1.2 V, depending on the layer, so only the mean of many is a prediction. A state's shares are as the DFT code divides it among the atoms, and another division would give other shares.", "zero_of_the_shifts": "The blank only adds HfO₂ to HfO₂, which should shift nothing, yet its vacuum step lies 0.26 ± 0.05 V from that of the stack with no layer, for an unknown cause. So the zero of these shifts is unsure by about that much, and those from the blank were mostly more negative than the measured ones. This layer's mean shift is negative from the blank and positive from the stack with no layer, so the calculation doesn't show which way it moves a threshold.", "threshold_shift_of_all_cells_V": {"mean": -0.062, "standard_error": 0.082, "cells": 128, "mean_from_the_stack_with_no_layer": 0.203}, "r2SCAN": {"vacuum_step_hafnia_less_silica_eV": -0.21, "slab_gap_eV": 2.282, "highest_filled_state_shares": {"O": 0.95, "Si": 0.0, "Hf": 0.05, "Nb": 0.0, "Mg": 0.0}, "lowest_empty_state_shares": {"O": 0.32, "Si": 0.02, "Hf": 0.02, "Nb": 0.64, "Mg": 0.0}, "threshold_shift_V": -1.651, "largest_force_left_eV_per_angstrom": 0.114, "dopants": {"Mg": {"effective_coordination_number": 4.11, "oxygen_bond_angstrom": 2.068, "share_of_its_oxygens_on_Si": 0.73, "share_of_its_oxygens_on_Hf": 0.33}, "Nb": {"effective_coordination_number": 4.08, "oxygen_bond_angstrom": 1.886, "share_of_its_oxygens_on_Si": 0.44, "share_of_its_oxygens_on_Hf": 0.44}}, "Si_O_Si_bridges": 40, "oxygens_on_one_Si": 16, "O_O_bonds": 0}, "structure_from_the_learned_potentials": {"cell_angstrom": [10.5, 10.5, 29.0], "elements": "O O O O Si O Si O O O O O Si O O Si Si Si O Si Si O O O Si O Si O O Si O O O Si O O O O O Si Si O O Si O O O O O Si Si O O O O O O Si Si O Si O O O Si Si O O Si O O Si O Hf Hf O O O O O O O O O O O O Hf O O Hf Hf O O O Hf Hf O O Hf O Hf Hf O Hf Hf Hf Hf O O Hf O Hf O O O O O O O O O O Hf O O O O Hf Hf Hf Hf O O O O Hf O Hf O O Hf O O O Nb O O O O Nb O Mg Mg O Nb O O O Nb O Mg O O O Mg", "tags": "0100111100100001010001101111000100100000111011001000101111110001101011012121122222111221122212221112111211211122221211112111212221121222222121111111111111111111111111", "positions_angstrom": [[7.958, 3.794, 7.698], [6.27, 8.589, 10.066], [5.118, 6.359, 5.398], [9.864, 5.05, 6.147], [2.855, 9.817, 9.657], [0.682, 3.09, 9.84], [3.132, 4.517, 12.668], [5.567, 1.115, 11.282], [9.252, 0.925, 7.849], [0.346, 1.408, 5.716], [9.683, 4.486, 11.573], [6.62, 9.999, 7.712], [1.799, 3.466, 8.66], [5.679, 4.941, 7.487], [5.818, 0.955, 5.539], [0.534, 9.133, 10.998], [1.825, 1.175, 6.394], [5.653, 1.388, 14.996], [1.164, 7.209, 6.605], [4.845, 2.131, 6.09], [5.746, 4.946, 5.854], [6.146, 3.595, 9.796], [7.915, 2.133, 12.329], [1.703, 10.051, 6.399], [0.364, 3.47, 11.385], [4.454, 8.769, 12.28], [6.709, 7.218, 10.802], [5.573, 6.07, 10.658], [5.318, 7.782, 7.728], [0.31, 5.913, 7.179], [3.46, 8.271, 6.053], [1.742, 4.069, 12.017], [8.858, 8.914, 8.878], [5.643, 9.071, 8.661], [2.133, 8.966, 10.892], [2.117, 8.838, 8.478], [7.311, 4.863, 5.389], [4.976, 3.59, 5.338], [1.847, 2.175, 7.682], [2.095, 8.552, 6.88], [9.281, 7.449, 9.414], [8.904, 1.294, 14.709], [7.931, 0.735, 10.046], [9.296, 1.217, 6.22], [6.29, 2.714, 14.291], [3.267, 3.614, 9.224], [4.357, 10.012, 8.979], [9.771, 6.56, 8.204], [8.035, 6.648, 10.066], [6.4, 3.652, 8.171], [5.002, 7.804, 6.128], [8.697, 2.614, 5.644], [10.349, 7.712, 10.611], [8.28, 0.032, 5.67], [10.446, 10.385, 10.113], [0.105, 9.465, 12.538], [3.402, 6.126, 12.598], [9.099, 0.007, 9.166], [7.136, 0.921, 11.449], [2.292, 8.184, 13.68], [6.719, 10.214, 6.075], [3.318, 1.574, 5.816], [5.481, 2.404, 7.6], [0.014, 2.002, 12.303], [7.427, 3.369, 13.36], [8.514, 4.124, 6.201], [2.914, 0.737, 10.447], [6.064, 8.851, 5.45], [5.699, 4.522, 11.089], [7.18, 7.412, 12.346], [1.253, 4.799, 7.911], [3.747, 7.599, 13.194], [6.302, 2.452, 21.839], [8.906, 9.39, 19.446], [7.766, 2.45, 23.231], [9.906, 9.983, 17.668], [4.847, 4.088, 19.992], [1.049, 5.953, 21.842], [1.049, 9.457, 21.838], [1.052, 2.456, 21.848], [9.024, 9.466, 21.641], [3.813, 7.706, 23.597], [6.656, 0.83, 16.16], [4.927, 2.431, 18.04], [1.968, 5.68, 18.281], [6.619, 4.198, 23.661], [3.776, 9.467, 21.642], [8.477, 10.191, 16.133], [9.999, 6.647, 13.984], [3.811, 4.204, 23.608], [5.189, 7.701, 22.132], [7.771, 5.949, 23.23], [7.395, 2.539, 18.076], [1.374, 7.705, 23.65], [9.027, 2.453, 21.649], [5.183, 0.703, 22.131], [3.652, 2.415, 19.569], [2.039, 2.834, 18.524], [0.937, 3.839, 15.88], [10.433, 0.706, 22.133], [7.8, 10.236, 12.441], [3.727, 9.529, 19.57], [0.919, 0.893, 18.219], [6.624, 7.7, 23.657], [5.994, 7.798, 18.183], [6.23, 0.786, 18.293], [7.771, 9.454, 23.227], [0.675, 4.144, 17.869], [7.706, 0.635, 19.695], [1.614, 1.127, 16.326], [2.521, 5.953, 23.227], [6.298, 9.452, 21.842], [2.52, 2.454, 23.236], [9.059, 4.204, 23.605], [10.221, 0.69, 19.98], [1.367, 0.702, 23.66], [7.699, 7.576, 19.349], [4.979, 7.879, 19.894], [10.073, 9.702, 14.822], [7.717, 4.372, 19.748], [9.058, 0.702, 23.606], [6.308, 5.883, 17.679], [4.091, 7.289, 17.157], [9.024, 6.0, 19.467], [6.616, 0.703, 23.656], [10.127, 7.718, 19.948], [3.809, 0.706, 23.604], [1.37, 4.206, 23.662], [10.436, 7.705, 22.129], [8.805, 2.469, 19.552], [6.262, 8.793, 13.629], [10.435, 4.202, 22.136], [2.117, 8.687, 18.657], [9.026, 5.955, 21.645], [9.063, 7.706, 23.598], [3.778, 5.95, 21.645], [2.52, 9.457, 23.226], [3.776, 2.458, 21.65], [5.183, 4.199, 22.136], [4.914, 9.688, 17.963], [6.3, 5.948, 21.845], [6.169, 4.127, 18.509], [2.481, 0.629, 19.496], [4.897, 7.535, 14.348], [7.428, 9.464, 17.796], [9.516, 0.663, 13.136], [3.16, 3.941, 14.161], [6.832, 4.463, 12.261], [2.494, 1.248, 13.601], [4.236, 1.854, 15.619], [2.476, 2.279, 15.068], [10.047, 2.366, 17.954], [4.233, 2.155, 9.994], [9.821, 4.96, 15.386], [7.538, 8.809, 15.112], [0.527, 8.14, 14.33], [1.104, 7.597, 16.025], [5.395, 0.182, 13.928], [4.357, 3.865, 11.719], [2.341, 7.275, 17.49], [10.257, 4.222, 19.897], [8.714, 5.747, 12.608], [4.972, 0.745, 20.013], [8.482, 4.288, 14.128], [9.612, 5.463, 17.519], [3.891, 0.264, 12.338]]}, "structure_after_r2SCAN": {"cell_angstrom": [10.5, 10.5, 29.0], "elements": "O O O O Si O Si O O O O O Si O O Si Si Si O Si Si O O O Si O Si O O Si O O O Si O O O O O Si Si O O Si O O O O O Si Si O O O O O O Si Si O Si O O O Si Si O O Si O O Si O Hf Hf O O O O O O O O O O O O Hf O O Hf Hf O O O Hf Hf O O Hf O Hf Hf O Hf Hf Hf Hf O O Hf O Hf O O O O O O O O O O Hf O O O O Hf Hf Hf Hf O O O O Hf O Hf O O Hf O O O Nb O O O O Nb O Mg Mg O Nb O O O Nb O Mg O O O Mg", "tags": "0100111100100001010001101111000100100000111011001000101111110001101011012121122222111221122212221112111211211122221211112111212221121222222121111111111111111111111111", "positions_angstrom": [[7.958, 3.794, 7.698], [6.295, 8.618, 10.056], [5.118, 6.359, 5.398], [9.864, 5.05, 6.147], [2.86, 9.834, 9.646], [0.692, 3.096, 9.831], [3.154, 4.596, 12.617], [5.58, 1.168, 11.263], [9.252, 0.925, 7.849], [0.346, 1.408, 5.716], [9.715, 4.545, 11.536], [6.62, 9.999, 7.712], [1.799, 3.466, 8.66], [5.679, 4.941, 7.487], [5.818, 0.955, 5.539], [0.551, 9.16, 10.966], [1.825, 1.175, 6.394], [5.652, 1.47, 14.915], [1.164, 7.209, 6.605], [4.845, 2.131, 6.09], [5.746, 4.946, 5.854], [6.153, 3.614, 9.786], [7.953, 2.2, 12.251], [1.703, 10.051, 6.399], [0.385, 3.514, 11.366], [4.47, 8.835, 12.21], [6.718, 7.25, 10.799], [5.582, 6.113, 10.611], [5.318, 7.782, 7.728], [0.31, 5.913, 7.179], [3.46, 8.271, 6.053], [1.766, 4.108, 11.987], [8.858, 8.914, 8.878], [5.643, 9.071, 8.661], [2.147, 8.985, 10.875], [2.117, 8.838, 8.478], [7.311, 4.863, 5.389], [4.976, 3.59, 5.338], [1.847, 2.175, 7.682], [2.095, 8.552, 6.88], [9.293, 7.455, 9.415], [8.959, 1.424, 14.65], [7.943, 0.735, 10.033], [9.296, 1.217, 6.22], [6.283, 2.765, 14.153], [3.271, 3.635, 9.202], [4.357, 10.012, 8.979], [9.771, 6.56, 8.204], [8.054, 6.664, 10.087], [6.4, 3.652, 8.171], [5.002, 7.804, 6.128], [8.697, 2.614, 5.644], [10.375, 7.729, 10.593], [8.28, 0.032, 5.67], [10.477, 10.397, 10.058], [0.104, 9.524, 12.483], [3.407, 6.202, 12.48], [9.103, 0.006, 9.159], [7.147, 0.972, 11.428], [2.283, 8.249, 13.573], [6.719, 10.214, 6.075], [3.318, 1.574, 5.816], [5.481, 2.404, 7.6], [0.044, 2.055, 12.267], [7.455, 3.434, 13.287], [8.514, 4.124, 6.201], [2.912, 0.767, 10.413], [6.064, 8.851, 5.45], [5.707, 4.57, 11.053], [7.178, 7.46, 12.339], [1.253, 4.799, 7.911], [3.745, 7.665, 13.103], [6.379, 2.663, 21.703], [8.969, 9.58, 19.343], [7.843, 2.661, 23.096], [9.955, 10.17, 17.556], [4.927, 4.287, 19.849], [1.126, 6.164, 21.706], [1.126, 9.668, 21.703], [1.128, 2.667, 21.713], [9.101, 9.677, 21.506], [3.89, 7.917, 23.462], [6.699, 0.967, 16.056], [4.997, 2.63, 17.909], [2.083, 5.818, 18.163], [6.696, 4.409, 23.525], [3.853, 9.678, 21.507], [8.501, 10.321, 16.063], [10.003, 6.742, 13.924], [3.888, 4.415, 23.473], [5.266, 7.912, 21.997], [7.848, 6.16, 23.095], [7.468, 2.736, 17.936], [1.451, 7.916, 23.515], [9.104, 2.664, 21.514], [5.26, 0.914, 21.995], [3.726, 2.618, 19.432], [2.128, 3.003, 18.34], [0.968, 3.975, 15.753], [10.51, 0.917, 21.998], [7.792, 10.303, 12.445], [3.798, 9.725, 19.443], [0.97, 1.083, 18.111], [6.701, 7.912, 23.521], [6.066, 7.992, 18.065], [6.297, 0.992, 18.196], [7.848, 9.665, 23.092], [0.749, 4.324, 17.75], [7.778, 0.853, 19.586], [1.608, 1.244, 16.177], [2.598, 6.164, 23.092], [6.375, 9.663, 21.707], [2.597, 2.665, 23.1], [9.136, 4.416, 23.469], [10.3, 0.89, 19.85], [1.444, 0.914, 23.524], [7.772, 7.755, 19.223], [5.064, 8.082, 19.766], [10.047, 9.789, 14.731], [7.787, 4.576, 19.605], [9.135, 0.913, 23.47], [6.374, 6.083, 17.528], [4.157, 7.49, 17.036], [9.095, 6.2, 19.343], [6.693, 0.914, 23.521], [10.202, 7.921, 19.804], [3.886, 0.917, 23.469], [1.447, 4.418, 23.527], [10.513, 7.916, 21.993], [8.864, 2.682, 19.424], [6.255, 8.841, 13.627], [10.512, 4.413, 22.001], [2.191, 8.826, 18.593], [9.103, 6.166, 21.509], [9.14, 7.918, 23.462], [3.855, 6.161, 21.509], [2.597, 9.668, 23.09], [3.853, 2.669, 21.515], [5.26, 4.41, 22.0], [4.979, 9.885, 17.833], [6.377, 6.16, 21.71], [6.238, 4.332, 18.368], [2.564, 0.823, 19.331], [4.871, 7.576, 14.278], [7.485, 9.66, 17.735], [9.529, 0.729, 13.094], [3.22, 4.091, 14.129], [6.855, 4.529, 12.2], [2.554, 1.396, 13.499], [4.248, 1.946, 15.546], [2.495, 2.409, 14.982], [10.113, 2.562, 17.836], [4.224, 2.211, 10.034], [9.824, 5.075, 15.323], [7.515, 8.897, 15.106], [0.537, 8.225, 14.277], [1.143, 7.749, 15.96], [5.383, 0.226, 13.892], [4.368, 3.911, 11.676], [2.421, 7.436, 17.409], [10.34, 4.425, 19.754], [8.746, 5.816, 12.557], [5.04, 0.952, 19.882], [8.496, 4.355, 14.067], [9.683, 5.645, 17.381], [3.901, 0.321, 12.324]]}, "run_times": ["melt and quench of 2 cells with the learned potential PET-MAD, 64 runs (166 atoms): 3,460 to 5,289 s each on 4 vCPUs (AMD EPYC).", "r²SCAN relaxation, 128 runs (166 atoms): 103 to 1,461 s each on 16 vCPUs (AMD EPYC, Intel Xeon).", "HSE06 single point, 4 runs (166 atoms): 423 to 511 s each on 16 vCPUs (AMD EPYC)."]}